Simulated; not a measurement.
{"formula": "Ca2SiF8", "space_group": "C2/m", "property": "band gap", "method": {"name": "HSE06, without phonons or spin–orbit coupling, but for the values that name the coupling", "program": "dft"}, "values": {"band_gap_eV": 9.57, "gap_type": "direct", "valence_top_at": "Γ", "conduction_bottom_at": "Γ", "least_direct_gap_eV": 9.57, "band_gap_with_spin_orbit_eV": 9.57}, "structure": {"cell": {"a": 9.183, "b": 7.021, "c": 4.434, "beta": 109.47}, "sites": [["Ca", "4i", 0.3373, 0, 0.6474], ["Si", "2a", 0, 0, 0], ["F", "4i", 0.1127, 0, 0.7777], ["F", "4i", 0.4059, 0, 0.1948], ["F", "8j", 0.1168, 0.1705, 0.2411]], "relaxed_in": "r²SCAN", "starting_structure": "a calculated one from the Alexandria database"}, "ground_state": {"method": "r²SCAN", "program": "dft", "energy_above_hull_meV_per_atom": 16, "band_gap_eV": 8.2, "magnetic_order": "none"}, "notes_on_the_results": {"notes": ["Spin–orbit coupling doesn't change the gap in r²SCAN on this structure, and so is taken not to change HSE06's."], "on_the_method": {"known_error": "In our tests on 19 halides to which it gave over 6 eV, HSE06 was 2 eV narrower than the measured gap on average."}}, "run_times": {"this_property": ["HSE06 single point with band energies (11 atoms, 36 k-points, bands at 6 k-points): 10 s on 16 vCPUs (AMD EPYC).", "r²SCAN+SOC single point with band energies (11 atoms, 75 k-points, with a search for the band edges over many further k-points): 14 s on 16 vCPUs (AMD EPYC).", "Together these used 6.4 vCPU-minutes.", "Of these, the runs added for a study of the band edges with spin–orbit coupling (methods run: r²SCAN+SOC) used 3.7 vCPU-minutes.", "A calculation may also rest on runs that weren't added for it."]}}